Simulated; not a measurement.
{"formula": "NaHF2", "space_group": "Pnnm", "property": "spin–orbit splittings at the band edges", "method": {"name": "r²SCAN with spin–orbit coupling", "program": "dft", "known_error": "In our tests on 11 semiconductors with no atom heavier than tellurium, r²SCAN's split-off energies were typically 5% under the measured ones (in Carrier and Wei, arXiv:cond-mat/0403409), while its gaps are usually too narrow, and its spin splittings have had only one test against measurement (Sakano et al., arXiv:1205.3005)."}, "notes": ["The bands, and so the gap, were made self-consistent with spin–orbit coupling, with no atom moved.", "The crystal has an inversion, which with time reversal keeps every level twofold, so no band's spins are split.", "Coordinates of k are in the reciprocal axes of the conventional cell.", "The remaining notes are on the crystal's structure and ground state.", "The gap of a halide in r²SCAN is typically 25 to 35% too narrow, by our tests."], "structure": {"cell": {"a": 4.689, "b": 5.495, "c": 3.378}, "sites": [["Na", "2a", 0, 0, 0], ["H", "2c", 0, 0.5, 0], ["F", "4g", 0.1989, 0.3819, 0]], "relaxed_in": "r²SCAN", "starting_structure": "a calculated one from the Materials Cloud three-dimensional crystals database, as copied in the data set Massive Atomic Diversity"}, "values": {"r²SCAN_gap_without_the_coupling_eV": 8.11, "r²SCAN_gap_with_the_coupling_eV": 8.11, "valence_top_at": "near k = (0.42, 0, 0)", "conduction_bottom_at": "Γ", "valence_spin_splitting_meV": 0, "valence_spin_splitting_coefficient_α_eV_Å": 0, "conduction_spin_splitting_meV": 0, "conduction_spin_splitting_coefficient_α_eV_Å": 0}, "ground_state": {"method": "r²SCAN", "program": "dft", "energy_above_hull_meV_per_atom": 0, "magnetic_order": "none"}, "notes_on_the_results": {"notes": ["Without the coupling, neither edge is a threefold level that lies clear of the other bands, so no split-off energy is given."]}, "run_times": {"this_property": ["r²SCAN+SOC single point with band energies (8 atoms, 120 k-points, with a search for the band edges over many further k-points): 11 s on 16 vCPUs (AMD EPYC)."]}}